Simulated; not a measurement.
{"formula": "RhSb3", "space_group": "Im-3", "property": "the elastic constants, and the bulk, shear and Young's moduli", "method": {"name": "small strains, starting from the crystal as relaxed in LDA", "program": "our DFT code", "run_in": "LDA", "as_run": ["Our DFT code strained the relaxed crystal, in LDA."], "in_general": "The cell is strained slightly along each independent direction, its atoms are relaxed, and the elastic constants are read from the stresses, in the ground state's own method and magnetic order. The moduli are Hill's means for a dense polycrystal at 0 K. They say how a perfect crystal gives at first, and nothing of when it yields or breaks. Our DFT code, VASP or ABINIT gives the forces and stresses, and our own scripts fit the constants to them. Outside our DFT code they also relax the atoms, and they correct VASP's stress for its cutoff."}, "notes": ["Our DFT code strained the relaxed crystal, in LDA."], "structure": {"cell": {"a": 9.184}, "sites": [["Rh", "8c", 0.25, 0.25, 0.25], ["Sb", "24g", 0, 0.155, 0.3394]], "relaxed_in": "LDA", "starting_structure": "a measured one from the Crystallography Open Database"}, "values": {"bulk_modulus_in_GPa": 106, "shear_modulus_in_GPa": 59, "Young's_modulus_in_GPa": 150}, "notes_on_the_results": {"notes": ["Elastic constants in GPa (atoms relaxed under strains of about 2%): C₁₁ = 205, C₁₂ = 57.3, C₄₄ = 51.1.", "A polycrystal, by Hill's mean: bulk modulus 106 GPa, shear modulus 59.2 GPa, Young's modulus 150 GPa, Poisson's ratio 0.27."]}, "run_times": {"this_calculation": ["Our DFT code, LDA relaxation in a fixed cell for the elastic constants, 2 runs (16 atoms, 9×9×9 k-mesh, 5 steps): 1.8 to 1.9 min each on 16 vCPUs (AMD EPYC)."]}}